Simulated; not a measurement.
{"formula": "Pt6Cu5P", "space_group": "C2/m", "property": "plasma frequency and Fermi velocity", "method": {"name": "r²SCAN", "program": "The DFT code and BoltzTraP2 26.3.1", "known_error": "In our tests on 28 metals, its plasma frequencies missed the measured ones by 13% in the median and were mostly too high, most of all in the magnets Fe and FeSn, at 1.7 and 2.6 times the measured."}, "notes": ["BoltzTraP2 interpolated the bands from 2822 irreducible k-points. The sums over the Fermi surface are at 300 K, without spin–orbit coupling. The plasma frequency is Drude's, unscreened. All electrons are taken to have one mean free path λ, which isn't calculated. Correlations that make electrons heavier are left out."], "values": {"plasma_frequency_eV": 5.03, "rms_fermi_velocity_1e5_m_per_s": 6.04, "resistivity_times_mean_free_path_1e-16_ohm_m2": 12.5, "lowest_plasma_frequency_eV": 4.33, "highest_plasma_frequency_eV": 6.02, "resistivity_times_mean_free_path_along_best_axis_1e-16_ohm_m2": 9.14, "resistivity_times_mean_free_path_along_worst_axis_1e-16_ohm_m2": 15.7}, "structure": {"cell": {"a": 13.078, "b": 5.704, "c": 4.386, "beta": 100.07}, "sites": [["Pt", "4g", 0, 0.2595, 0], ["Pt", "8j", 0.1573, 0.2581, 0.6254], ["Cu", "2c", 0, 0, 0.5], ["Cu", "4i", 0.1685, 0, 0.1396], ["Cu", "4i", 0.3178, 0, 0.8597], ["P", "2d", 0, 0.5, 0.5]], "relaxed_in": "r²SCAN", "starting_structure": "a calculated one from the Alexandria database"}, "ground_state": {"method": "r²SCAN", "program": "dft", "energy_above_hull_meV_per_atom": 43, "magnetic_order": "none"}, "notes_on_the_results": {"notes": ["The plasma frequency is 6.02 eV at 24° from the normal to the ab plane, 4.58 along b and 4.33 at 6° from [10−1], with a root mean square of 5.03. On their own k-mesh, these sums have 0.36 states per eV and atom at the Fermi level.", "The resistivity times λ is 9.14 × 10⁻¹⁶ Ω m² at 22° from the normal to the ab plane, 14.8 along b and 15.7 at 4° from [10−1], with a harmonic mean of 12.5."]}, "run_times": {"this_property": ["r²SCAN single point with band energies, 11 runs (12 atoms, 324 k-points): from 12 s (bands at 138 k-points) to 30 s (bands at 320 k-points) on 16 vCPUs, summing to 4.2 min.", "BoltzTraP2, band interpolation and Boltzmann transport, 4 runs (12 atoms, 7 bands): from 8 s (138 irreducible k-points) to 59 s (2,822 irreducible k-points) on 4 vCPUs (AMD EPYC), summing to 90 s.", "Together these used 73 vCPU-minutes."]}}